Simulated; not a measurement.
{"formula": "Ta3Ru", "space_group": "Pm-3n", "property": "Mössbauer parameters", "of": {"nucleus": "99Ru"}, "method": {"name": "r²SCAN", "program": "dft", "known_error": "In our tests its isomer shifts missed 11 measured ones by 0.06 mm/s on average, of a range of 1.9."}, "notes": ["The parameters are for atoms at rest. Velocities are for the γ ray of 89.4 keV.", "The isomer shift is against Ru metal, from the density at the nucleus by a straight line that is fitted to the measured shifts of 11 sites. Four of those are complex ions, which we calculated in salts of our own choice.", "The values leave out spin–orbit coupling."], "values": {"sites": {"Ru": {"isomer_shift_mm_per_s": 0.11, "quadrupole_coupling_mm_per_s": 0}}}, "structure": {"cell": {"a": 5.134}, "sites": [["Ta", "6c", 0.25, 0, 0.5], ["Ru", "2a", 0, 0, 0]], "relaxed_in": "r²SCAN", "starting_structure": "a calculated one from the Alexandria database"}, "ground_state": {"method": "r²SCAN", "program": "dft", "energy_above_hull_meV_per_atom": 15, "magnetic_order": "none"}, "notes_on_the_results": {"notes": ["By Löwdin's projections, Ru's d orbitals hold 7.24 electrons. These counts move charge from anions to cations, so they compare only between sites with like neighbours, and to about 0.03 electron.", "The remaining notes are on the crystal's structure and ground state.", "The crystal lies 15 meV per atom above another structure of this formula, one from Alexandria in space group P4/mmm."]}, "run_times": {"this_property": ["r²SCAN single point with electric field gradients, 2 runs (8 atoms): 11 s (1,372 k-points) and 15 s (2,916 k-points) on 4 vCPUs (AMD EPYC).", "r²SCAN single point (8 atoms, 686 k-points): 11 s on 4 vCPUs (AMD EPYC).", "Together these used 2.5 vCPU-minutes."]}}